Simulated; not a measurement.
{"formula": "K4LiRh3O8", "space_group": "R-3m", "property": "electric field gradients and quadrupole couplings", "method": {"name": "r²SCAN", "program": "dft", "known_error": "In our tests on 74 crystals, none a known magnet or with a U, 83 quadrupole couplings lay typically 10% from the measured ones, but small ones can be far off, and in four salts with nearly degenerate d orbitals Fe's Mössbauer splittings were mostly 1.6 to 3 times too large."}, "notes": ["The gradients are for atoms at rest. Vzz is the tensor's principal value of largest size. A coupling is the size of eQVzz/h, for the isotope's tabulated quadrupole moment Q (Stone, IAEA, INDC(NDS)-0833, 2021). A site's number counts its element's sites in the structure's order.", "The remaining notes are on the crystal's structure and ground state.", "r²SCAN can choose the wrong magnetic order, or give one to a crystal that really has none."], "caution": "Some of these results are doubtful; see the notes after them.", "values": {"sites": {"K1": {"Vzz_1e21_V_per_m2": -7.5, "asymmetry": 0.0, "isotope": "39K", "quadrupole_coupling_size_MHz": 10.9, "highest_NQR_line_MHz": 5.47}, "K2": {"Vzz_1e21_V_per_m2": -5.57, "asymmetry": 0.14, "isotope": "39K", "quadrupole_coupling_size_MHz": 8.12, "highest_NQR_line_MHz": 4.07}, "Li": {"Vzz_1e21_V_per_m2": 0.142, "asymmetry": 0.07, "Vzz_axis": "along c", "isotope": "7Li", "quadrupole_coupling_size_MHz": 0.137, "highest_NQR_line_MHz": 0.069}, "Rh": {"Vzz_1e21_V_per_m2": -4.13, "asymmetry": 0.84}, "O1": {"Vzz_1e21_V_per_m2": -5.2, "asymmetry": 0.11, "isotope": "17O", "quadrupole_coupling_size_MHz": 3.22, "highest_NQR_line_MHz": 0.963}, "O2": {"Vzz_1e21_V_per_m2": -7.52, "asymmetry": 0.82, "isotope": "17O", "quadrupole_coupling_size_MHz": 4.65, "highest_NQR_line_MHz": 1.27}}}, "structure": {"cell": {"a": 6.313, "c": 17.36}, "sites": [["K", "3a", 0, 0, 0], ["K", "9e", 0.5, 0, 0], ["Li", "3b", 0, 0, 0.5], ["Rh", "9d", 0.5, 0, 0.5], ["O", "6c", 0, 0, 0.2248], ["O", "18h", 0.1556, 0.8444, 0.1094]], "relaxed_in": "r²SCAN", "starting_structure": "a calculated one from the Alexandria database"}, "ground_state": {"method": "r²SCAN", "program": "dft", "energy_above_hull_meV_per_atom": 0, "magnetic_order": "antiferromagnetic"}, "notes_on_the_results": {"notes": ["The gradients are those of the magnetic state, whose order, uneven filling of the orbitals or slight distortion can give a site a gradient or an asymmetry that the structure's symmetry forbids. Where it makes a site's atoms differ, the largest is given. Vzz runs from −5.57 to −5.40 at K2, from −4.13 to +1.90 at Rh and from −7.52 to +6.15 at O2. An NQR line leaves out the hyperfine field of that order, which would split it.", "Where the asymmetry is near 1, Vzz's sign and axis say little.", "The remaining notes are on the crystal's structure and ground state.", "In its magnetic order, a distortion strains the crystal by up to 0.2% and shifts atoms by up to 0.02 Å, which is averaged out in the structure that is given.", "Without a U, the gap in r²SCAN of a compound with moments on an open d shell can be several times too narrow.", "The ground state leaves out spin–orbit coupling, which is strong on Rh, and can change or remove the moments, and with them the order and any gap."]}, "run_times": {"this_property": ["r²SCAN single point with electric field gradients, 2 runs (32 atoms, spin-polarised): 86 s (144 k-points) and 2.3 min (280 k-points) on 16 vCPUs (Intel Xeon)."]}}